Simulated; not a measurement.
{"formula": "C15H15N3O5Zn", "space_group": "P-1", "property": "electric field gradients and quadrupole couplings", "method": {"name": "r²SCAN+rVV10", "program": "dft", "known_error": "In our tests on 74 crystals, 83 quadrupole couplings of various elements lay typically 10% from the measured ones, and within 25% four times in five, though small ones can be far off."}, "notes": ["The gradients are for atoms at rest. Vzz is the tensor's principal value of largest size. A coupling is the size of eQVzz/h, for the isotope's tabulated quadrupole moment Q (Stone, IAEA, INDC(NDS)-0833, 2021). A site's number counts its element's sites in the structure's order.", "Our tests had no ²H, and no ¹⁴N in a molecule. Where water or a CH₃, NH₃ or NH₄ group turns, a measured coupling is an average, and can be far smaller.", "The remaining notes are on the crystal's structure and ground state.", "The gap in r²SCAN+rVV10 is typically 20 to 30% too narrow, by our tests."], "caution": "Some of these results are doubtful; see the notes after them.", "structure": {"cell": {"a": 7.419, "b": 8.636, "c": 11.591, "alpha": 85.49, "beta": 76.24, "gamma": 84.93}, "sites": [["N", "2i", 0.0109, 0.4918, 0.238], ["N", "2i", 0.2265, 0.7062, 0.4087], ["N", "2i", 0.4382, 0.3732, 0.867], ["H", "2i", 0.0262, 0.8142, 0.0556], ["H", "2i", 0.0451, 0.8979, 0.455], ["H", "2i", 0.1371, 0.2953, 0.7446], ["H", "2i", 0.1706, 0.2853, 0.205], ["H", "2i", 0.128, 0.952, 0.8488], ["H", "2i", 0.1545, 0.0479, 0.2634], ["H", "2i", 0.3196, 1.0198, 0.7429], ["H", "2i", 0.2643, 0.6454, 0.9249], ["H", "2i", 0.2881, 0.0704, 0.5511], ["H", "2i", 0.3601, 0.892, 0.8631], ["H", "2i", 0.4019, 0.4814, 0.8333], ["H", "2i", 0.4056, 0.1116, 0.4031], ["H", "2i", 0.4185, 0.525, 0.3482], ["H", "2i", 0.405, 0.9268, 0.1053], ["H", "2i", 0.4964, 0.169, 0.522], ["Zn", "2i", 0.1223, 0.6072, 0.5851], ["C", "2i", 0.0299, 0.3638, 0.8037], ["C", "2i", 0.0602, 0.6953, 0.0849], ["C", "2i", 0.139, 0.4006, 0.1681], ["C", "2i", 0.1541, 0.8497, 0.3847], ["C", "2i", 0.1926, 0.6005, 0.0121], ["C", "2i", 0.2308, 0.448, 0.0531], ["C", "2i", 0.2165, 0.9318, 0.2775], ["C", "2i", 0.2542, 0.307, 0.4915], ["C", "2i", 0.2679, 0.7833, 0.7266], ["C", "2i", 0.2704, 0.919, 0.8012], ["C", "2i", 0.3616, 0.3292, 0.9828], ["C", "2i", 0.3606, 0.6398, 0.3259], ["C", "2i", 0.3711, 0.1561, 0.4916], ["C", "2i", 0.3555, 0.8645, 0.1896], ["C", "2i", 0.4281, 0.7135, 0.2135], ["O", "2i", 0.1401, 0.3221, 0.4261], ["O", "2i", 0.16, 0.8036, 0.655], ["O", "2i", 0.276, 0.4084, 0.5594], ["O", "2i", 0.3657, 0.6602, 0.7375], ["O", "2i", 0.3931, 0.1999, 0.029]], "relaxed_in": "r²SCAN+rVV10", "starting_structure": "a measured one from the Crystallography Open Database"}, "values": {"sites": {"N1": {"Vzz_1e21_V_per_m2": -7.8, "asymmetry": 0.27, "Vzz_axis": "at 59° to its shortest bond (to C)", "isotope": "14N", "quadrupole_coupling_size_MHz": 3.85, "highest_NQR_line_MHz": 3.15}, "N2": {"Vzz_1e21_V_per_m2": -7.18, "asymmetry": 0.22, "Vzz_axis": "at 60° to its shortest bond (to C)", "isotope": "14N", "quadrupole_coupling_size_MHz": 3.55, "highest_NQR_line_MHz": 2.85}, "N3": {"Vzz_1e21_V_per_m2": -6.62, "asymmetry": 0.46, "Vzz_axis": "at 89° to the line to its nearest atom, an H", "isotope": "14N", "quadrupole_coupling_size_MHz": 3.27, "highest_NQR_line_MHz": 2.83}, "H1": {"Vzz_1e21_V_per_m2": 2.91, "asymmetry": 0.06, "isotope": "2H", "quadrupole_coupling_size_MHz": 0.201, "highest_NQR_line_MHz": 0.154}, "H2": {"Vzz_1e21_V_per_m2": 2.86, "asymmetry": 0.07, "isotope": "2H", "quadrupole_coupling_size_MHz": 0.198, "highest_NQR_line_MHz": 0.152}, "H3": {"Vzz_1e21_V_per_m2": 2.81, "asymmetry": 0.06, "isotope": "2H", "quadrupole_coupling_size_MHz": 0.194, "highest_NQR_line_MHz": 0.148}, "H4": {"Vzz_1e21_V_per_m2": 2.84, "asymmetry": 0.05, "isotope": "2H", "quadrupole_coupling_size_MHz": 0.196, "highest_NQR_line_MHz": 0.15}, "H5": {"Vzz_1e21_V_per_m2": 2.83, "asymmetry": 0.02, "isotope": "2H", "quadrupole_coupling_size_MHz": 0.196, "highest_NQR_line_MHz": 0.148}, "H6": {"Vzz_1e21_V_per_m2": 2.88, "asymmetry": 0.04, "isotope": "2H", "quadrupole_coupling_size_MHz": 0.199, "highest_NQR_line_MHz": 0.151}, "H7": {"Vzz_1e21_V_per_m2": 2.82, "asymmetry": 0.02, "isotope": "2H", "quadrupole_coupling_size_MHz": 0.195, "highest_NQR_line_MHz": 0.147}, "H8": {"Vzz_1e21_V_per_m2": 2.67, "asymmetry": 0.08, "isotope": "2H", "quadrupole_coupling_size_MHz": 0.184, "highest_NQR_line_MHz": 0.142}, "H9": {"Vzz_1e21_V_per_m2": 2.71, "asymmetry": 0.03, "isotope": "2H", "quadrupole_coupling_size_MHz": 0.187, "highest_NQR_line_MHz": 0.142}, "H10": {"Vzz_1e21_V_per_m2": 2.74, "asymmetry": 0.02, "isotope": "2H", "quadrupole_coupling_size_MHz": 0.19, "highest_NQR_line_MHz": 0.143}, "H11": {"Vzz_1e21_V_per_m2": 2.95, "asymmetry": 0.23, "isotope": "2H", "quadrupole_coupling_size_MHz": 0.204, "highest_NQR_line_MHz": 0.165}, "H12": {"Vzz_1e21_V_per_m2": 2.85, "asymmetry": 0.03, "isotope": "2H", "quadrupole_coupling_size_MHz": 0.197, "highest_NQR_line_MHz": 0.149}, "H13": {"Vzz_1e21_V_per_m2": 2.72, "asymmetry": 0.1, "isotope": "2H", "quadrupole_coupling_size_MHz": 0.188, "highest_NQR_line_MHz": 0.146}, "H14": {"Vzz_1e21_V_per_m2": 2.82, "asymmetry": 0.02, "isotope": "2H", "quadrupole_coupling_size_MHz": 0.195, "highest_NQR_line_MHz": 0.147}, "H15": {"Vzz_1e21_V_per_m2": 2.84, "asymmetry": 0.03, "isotope": "2H", "quadrupole_coupling_size_MHz": 0.196, "highest_NQR_line_MHz": 0.148}, "Zn": {"Vzz_1e21_V_per_m2": 5.37, "asymmetry": 0.32, "isotope": "67Zn", "quadrupole_coupling_size_MHz": 15.8, "highest_NQR_line_MHz": 4.66}, "C1": {"Vzz_1e21_V_per_m2": 3.31, "asymmetry": 0.71}, "C2": {"Vzz_1e21_V_per_m2": 2.85, "asymmetry": 0.14}, "C3": {"Vzz_1e21_V_per_m2": 3.49, "asymmetry": 0.7}, "C4": {"Vzz_1e21_V_per_m2": 2.68, "asymmetry": 0.94}, "C5": {"Vzz_1e21_V_per_m2": 4.03, "asymmetry": 0.13}, "C6": {"Vzz_1e21_V_per_m2": 2.31, "asymmetry": 0.54}, "C7": {"Vzz_1e21_V_per_m2": 3.13, "asymmetry": 0.01}, "C8": {"Vzz_1e21_V_per_m2": 4.05, "asymmetry": 0.5}, "C9": {"Vzz_1e21_V_per_m2": 3.91, "asymmetry": 0.34}, "C10": {"Vzz_1e21_V_per_m2": -0.69, "asymmetry": 0.75}, "C11": {"Vzz_1e21_V_per_m2": 3.02, "asymmetry": 0.63}, "C12": {"Vzz_1e21_V_per_m2": 2.79, "asymmetry": 0.84}, "C13": {"Vzz_1e21_V_per_m2": 0.69, "asymmetry": 0.72}, "C14": {"Vzz_1e21_V_per_m2": 3.58, "asymmetry": 0.37}, "C15": {"Vzz_1e21_V_per_m2": -2.94, "asymmetry": 0.16}, "O1": {"Vzz_1e21_V_per_m2": -13.1, "asymmetry": 0.72, "isotope": "17O", "quadrupole_coupling_size_MHz": 8.1, "highest_NQR_line_MHz": 2.25}, "O2": {"Vzz_1e21_V_per_m2": 10.0, "asymmetry": 0.99, "isotope": "17O", "quadrupole_coupling_size_MHz": 6.22, "highest_NQR_line_MHz": 1.65}, "O3": {"Vzz_1e21_V_per_m2": -11.1, "asymmetry": 0.86, "isotope": "17O", "quadrupole_coupling_size_MHz": 6.86, "highest_NQR_line_MHz": 1.86}, "O4": {"Vzz_1e21_V_per_m2": -13.8, "asymmetry": 0.37, "isotope": "17O", "quadrupole_coupling_size_MHz": 8.55, "highest_NQR_line_MHz": 2.5}, "O5": {"Vzz_1e21_V_per_m2": -16.0, "asymmetry": 0.12, "isotope": "17O", "quadrupole_coupling_size_MHz": 9.88, "highest_NQR_line_MHz": 2.95}}}, "ground_state": {"method": "r²SCAN+rVV10", "program": "dft", "energy_above_hull_meV_per_atom": 171, "magnetic_order": "none"}, "notes_on_the_results": {"notes": ["By Löwdin's projections, N1's p orbital along the axis of Vzz holds 1.60 electrons, and the two across it 1.17 each on average; N2's p orbital along the axis of Vzz holds 1.59 electrons, and the two across it 1.19 each on average; N3's p orbital along the axis of Vzz holds 1.57 electrons, and the two across it 1.25 each on average. These counts move charge from anions to cations, so they compare only between sites with like neighbours, and to about 0.03 electron. In our tests such counts followed large changes of a gradient, but not always those of about 10%.", "Where the asymmetry is near 1, Vzz's sign and axis say little.", "The remaining notes are on the crystal's structure and ground state.", "The crystal's relaxation moved far from the starting structure.", "Its volume ends 7% smaller and its cell's a ends 7% shorter than in the measured structure from which it began. The calculation leaves out thermal and zero-point expansion."]}, "run_times": {"this_property": ["r²SCAN+rVV10 single point with electric field gradients (78 atoms, 60 k-points): 30 s on 16 vCPUs (AMD EPYC).", "r²SCAN+rVV10 single point (78 atoms, 60 k-points): 55 s on 16 vCPUs (AMD EPYC).", "Together these used 23 vCPU-minutes."]}}